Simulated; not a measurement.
{"formula": "BiPt3O6", "space_group": "Cmmm", "property": "electric field gradients and quadrupole couplings", "method": {"name": "r²SCAN", "program": "dft", "known_error": "In our tests on 74 crystals, 83 quadrupole couplings of various elements lay typically 10% from the measured ones, and within 25% four times in five, though small ones can be far off."}, "notes": ["The gradients are for atoms at rest. Vzz is the tensor's principal value of largest size. A coupling is the size of eQVzz/h, for the isotope's tabulated quadrupole moment Q (Stone, IAEA, INDC(NDS)-0833, 2021, and for Bi arXiv:2503.19488). A site's number counts its element's sites in the structure's order. The gradients are calculated with harder PAW data than usual, which can change the gradients at elements other than Bi by about a tenth.", "Spin–orbit coupling is left out, which can move the gradients at and beside Bi and Pt. In our tests it moved some heavy elements' by next to nothing, and Bi's in Bi₂Se₃ by over half."], "caution": "Some of these results are doubtful; see the notes after them.", "values": {"sites": {"Bi": {"Vzz_1e21_V_per_m2": -4.86, "asymmetry": 0.59, "Vzz_axis": "along b", "isotope": "209Bi", "quadrupole_coupling_size_MHz": 49.5, "highest_NQR_line_MHz": 8.02}, "Pt1": {"Vzz_1e21_V_per_m2": null}, "Pt2": {"Vzz_1e21_V_per_m2": null}, "O1": {"Vzz_1e21_V_per_m2": -10.0, "asymmetry": 0.77, "isotope": "17O", "quadrupole_coupling_size_MHz": 6.21, "highest_NQR_line_MHz": 1.71}, "O2": {"Vzz_1e21_V_per_m2": -10.5, "asymmetry": 0.48, "isotope": "17O", "quadrupole_coupling_size_MHz": 6.5, "highest_NQR_line_MHz": 1.87}}}, "structure": {"cell": {"a": 7.193, "b": 10.241, "c": 3.446}, "sites": [["Bi", "2a", 0, 0, 0], ["Pt", "2b", 0.5, 0, 0], ["Pt", "4f", 0.25, 0.25, 0.5], ["O", "4j", 0, 0.1622, 0.5], ["O", "8p", 0.2033, 0.3671, 0]], "relaxed_in": "r²SCAN", "starting_structure": "a calculated one from the Alexandria database"}, "ground_state": {"method": "r²SCAN", "program": "dft", "energy_above_hull_meV_per_atom": 93, "magnetic_order": "none"}, "notes_on_the_results": {"notes": ["In 10²¹ V/m², Vzz comes out as +21.1 (asymmetry 0.29) at Pt1 and +8.92 (asymmetry 0.37) at Pt2. That isn't given as a value, since it's what is left of large parts that cancel, on which our codes have disagreed.", "By Löwdin's projections, Bi's p orbital along the axis of Vzz holds 0.54 electrons, and the two across it 0.54 each on average. These counts move charge from anions to cations, so they compare only between sites with like neighbours, and to about 0.03 electron. In our tests an imbalance of under 0.2 electron followed the gradient poorly.", "At O1 and O2, a coarser mesh of k-points may change the gradient by up to a quarter, or by 0.04 × 10²¹ V/m² where it is small."]}, "run_times": {"this_property": ["r²SCAN single point with electric field gradients, 2 runs (10 atoms, 800 eV cutoff): 22 s (1,500 k-points) and 52 s (3,072 k-points) on 16 vCPUs (AMD EPYC).", "r²SCAN single point (10 atoms, 686 k-points): 27 s on 4 vCPUs (AMD EPYC).", "Together these used 22 vCPU-minutes."]}}